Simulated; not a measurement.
{"formula": "SrCrIrP2", "space_group": "I-4m2", "property": "magnetic ground state among collinear orders", "method": {"name": "r²SCAN", "program": "dft", "known_error": "On metals of V to Ni other than oxides and halides in our tests, it told rightly whether a magnet has a net moment or is an antiferromagnet in 82 of 96, made strong magnets' net moments 14% too large on average, and gave moments to 13 of 22 that have no magnetic order. Its competing phases and elements may have used any of our builds. Put on one zero, their energies agreed within 0.13 meV per atom in nine of ten, but about one magnetic run in fifty ended in another state."}, "notes": ["The moments are spins alone, and a site's is that within a sphere whose radius is about 0.4 of its atom's shortest bond.", "The values with spin–orbit coupling rest on a further run, with no atom moved and the spins started along c. All the others leave it out.", "Plain r²SCAN's moments in the antiferromagnetic metals that we tested were about right where the measured ones are large, but 1 to 2 μB too high where those are about 2 μB or less. Plain r²SCAN also gives moments, small or large, to many metals that have no magnetic order."], "caution": "Some of these results are doubtful; see the notes after them.", "values": {"magnetic_order": "antiferromagnetic", "kind_of_order_is_decided_in_this_method": true, "net_moment_μB_per_formula_unit": 0.0, "site_moments_μB": {"Cr": [2.42, -2.42], "Ir": [0.11, -0.11], "P": [0.09, -0.09]}, "with_spin_orbit": {"sizes_of_spin_moments_μB": {"Cr": 2.43}}, "without_it_on_the_same_k_points": {"sizes_of_spin_moments_μB": {"Cr": 2.43}}, "list_of_orders": [{"order": "the ground state's order (spins opposed in none of the Cr–Cr pairs at 3.94 Å and all at 6.62 Å)", "energy_meV_per_magnetic_atom": -18.4}, {"order": "spins opposed in none of the Cr–Cr pairs at 3.94 Å and half at 6.62 Å", "energy_meV_per_magnetic_atom": -6.0}, {"order": "parallel spins", "energy_meV_per_magnetic_atom": 0}, {"order": "spins opposed in half of the Cr–Cr pairs at 3.94 Å and half at 6.62 Å", "energy_meV_per_magnetic_atom": 180}, {"order": "spins opposed in all of the Cr–Cr pairs at 3.94 Å and half at 6.62 Å", "energy_meV_per_magnetic_atom": 276}]}, "structure": {"cell": {"a": 3.945, "c": 11.939}, "sites": [["Sr", "2a", 0, 0, 0], ["Cr", "2c", 0, 0.5, 0.25], ["Ir", "2d", 0, 0.5, 0.75], ["P", "4e", 0, 0, 0.3575]], "relaxed_in": "r²SCAN", "starting_structure": "a calculated one from the Alexandria database"}, "ground_state": {"method": "r²SCAN", "program": "dft", "energy_above_hull_meV_per_atom": 0}, "notes_on_the_results": {"notes": ["By their coarse meshes of k-points, the list's energies can be several meV off.", "Spins are parallel out to 5.58 Å, and opposed in all of the Cr–Cr pairs at 6.59 Å and in none at 7.89 Å. The spins form alternating (001) layers, 6.0 Å apart.", "This is the lowest state found from six collinear starts. The list's distances and energies, per Cr, are from rougher runs with fewer k-points, on the structure relaxed from parallel spins. With the two compared states relaxed and with the full k-points, this state lies 16.8 meV per Cr below parallel spins. The list leaves out the state without moments, which lies at +717."]}}